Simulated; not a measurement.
{"material": "amorphous SiO₂/largely crystalline HfO₂ with an oxide layer of 75% Be and 25% Y", "family": "dipole layers between amorphous silica and largely crystalline hafnia", "design": {"dopant": "Be", "codopant": "Y", "share": 25}, "added_cations_1e14_per_cm2": {"Be": 5.44, "Y": 1.81}, "method": "Learned potentials made this structure. NEP89 quenched the two films, and PET-MAD relaxed them, and then, with every mass set to 25 u, melted the middle of the stack at 5000 K, held it at 3200 K for 4.5 ps, cooled it to 1400 K in 9 ps and then to 100 K, and relaxed it. r²SCAN at 500 eV (PAW, Γ point, dipole correction) then relaxed it for up to 12 steps, towards 0.12 eV/Å. Atoms tagged 0 stayed where the potentials put them, and those tagged 2 moved as one body. The undoped stacks' and crystalline oxides' values were calculated beforehand in the DFT code, with the same PAW files. A threshold shift is the vacuum step of a blank, which is the same stack with a layer of HfO₂, less this stack's.", "check_against_measurements": "This method missed its check: for six elements, differences between mean shifts were 0.32 V off, where 0.25 was allowed and predicting no change gives 0.44. That supports a large change's direction, and not its size. The other quantities are unchecked. No measured shift was compared for Be. Measured with Y alone, in other stacks: −0.14 V for 0.1 nm of its oxide, and −0.22 V for 0.7 nm (Zheng et al., IEEE Transactions on Electron Devices, 2022).", "limits": "There is no silicon channel, gate metal or fixed charge, and the layer was put at the interface by hand. The potentials have no explicit long-range electrostatics. PET-MAD's energies favour large dipoles more than r²SCAN's do, so it probably exaggerates differences between layers. The slab's free faces can set its gap. The melt's height is fixed by an assumed volume for each oxide, which the added thickness mostly repeats.", "note": "This is one small glass. Its step scatters from glass to glass by 0.6 to 1.2 V, depending on the layer, so only the mean of many is a prediction. A state's shares are as the DFT code divides it among the atoms, and another division would give other shares.", "zero_of_the_shifts": "The blank only adds HfO₂ to HfO₂, which should shift nothing, yet its vacuum step lies 0.26 ± 0.05 V from that of the stack with no layer, for an unknown cause. So the zero of these shifts is unsure by about that much, and those from the blank were mostly more negative than the measured ones. This layer's mean shift is negative from the blank and positive from the stack with no layer, so the calculation doesn't show which way it moves a threshold.", "threshold_shift_of_all_cells_V": {"mean": -0.084, "standard_error": 0.073, "cells": 128, "mean_from_the_stack_with_no_layer": 0.18}, "r2SCAN": {"vacuum_step_hafnia_less_silica_eV": -0.496, "slab_gap_eV": 4.453, "highest_filled_state_shares": {"O": 0.95, "Si": 0.0, "Hf": 0.04, "Y": 0.0, "Be": 0.0}, "lowest_empty_state_shares": {"O": 0.39, "Si": 0.0, "Hf": 0.61, "Y": 0.0, "Be": 0.0}, "threshold_shift_V": -0.927, "largest_force_left_eV_per_angstrom": 0.117, "dopants": {"Be": {"effective_coordination_number": 2.85, "oxygen_bond_angstrom": 1.534, "share_of_its_oxygens_on_Si": 0.4, "share_of_its_oxygens_on_Hf": 0.4}, "Y": {"effective_coordination_number": 4.83, "oxygen_bond_angstrom": 2.257, "share_of_its_oxygens_on_Si": 0.3, "share_of_its_oxygens_on_Hf": 0.4}}, "Si_O_Si_bridges": 44, "oxygens_on_one_Si": 8, "O_O_bonds": 0}, "structure_from_the_learned_potentials": {"cell_angstrom": [10.5, 10.5, 28.0], "elements": "O O Si O O O O O O Si Si O Si Si Si O O O Si O O O Si O O O Si Si O O Si O O O Si O Si O O Si O O O O O Si O Si O Si Si O O Si Si Si O O O O O Si O O O O Si Si O O O O Hf Hf O Hf O O Hf O Hf O O Hf Hf O Hf O Hf O O O O O O Hf O O O O O Hf O Hf O O Hf Hf O O Hf O O O O O O O O O Hf O O O O Hf O O Hf Hf Hf O O Hf O Hf Hf O O O O O Hf O O Y O O O O Be O O Be O O Be Be Y Be Be", "tags": "10000100011111010100010000011110100100011101110110011100100100010010101011121212111122212122221111112211112121212221212212112212111122222222112211111111111111111", "positions_angstrom": [[3.88, 6.015, 12.213], [2.27, 1.735, 8.359], [4.449, 5.534, 6.161], [8.019, 7.15, 5.169], [8.524, 3.012, 6.393], [0.228, 4.635, 10.528], [5.318, 6.712, 5.421], [0.569, 9.319, 8.609], [6.514, 10.289, 7.659], [2.833, 0.763, 9.567], [1.446, 0.77, 12.402], [5.826, 8.6, 9.693], [8.999, 1.404, 12.134], [3.289, 2.264, 13.934], [6.81, 8.898, 8.477], [6.254, 4.851, 12.483], [5.598, 1.404, 5.796], [8.349, 9.024, 9.174], [6.651, 0.181, 6.061], [6.735, 7.722, 7.367], [9.37, 0.597, 7.813], [3.741, 3.778, 14.196], [8.494, 4.187, 7.506], [1.124, 5.967, 8.284], [9.398, 8.479, 6.86], [2.342, 7.92, 7.138], [1.857, 1.486, 6.771], [9.506, 3.635, 10.176], [4.196, 1.288, 10.266], [1.984, 7.607, 13.224], [6.545, 3.916, 11.2], [7.057, 4.287, 8.206], [5.423, 6.296, 14.403], [2.818, 5.676, 6.067], [5.484, 4.293, 8.551], [10.349, 0.555, 12.698], [4.62, 2.615, 6.294], [8.17, 0.663, 5.624], [8.886, 5.684, 7.09], [5.223, 8.668, 11.188], [1.951, 2.182, 12.992], [5.996, 7.561, 12.108], [1.88, 10.378, 6.539], [3.636, 8.399, 11.29], [9.681, 2.197, 10.864], [0.567, 6.056, 9.802], [4.791, 5.529, 7.757], [2.756, 7.126, 11.872], [5.524, 10.128, 11.814], [1.972, 9.331, 7.773], [1.638, 6.504, 6.818], [8.052, 4.186, 10.694], [8.024, 0.238, 11.682], [5.386, 6.191, 12.811], [9.27, 1.555, 6.489], [6.573, 7.714, 5.747], [9.736, 6.916, 9.692], [0.367, 1.914, 6.212], [4.869, 4.063, 5.562], [6.263, 2.333, 11.431], [4.868, 2.918, 7.895], [9.285, 6.987, 6.207], [3.149, 9.836, 8.765], [5.396, 4.4, 10.136], [9.59, 3.572, 8.534], [6.321, 9.27, 5.274], [5.117, 1.204, 11.603], [9.541, 9.507, 8.116], [1.79, 0.603, 10.814], [3.066, 2.214, 5.974], [1.71, 6.719, 10.741], [0.346, 6.641, 5.816], [4.821, 4.354, 18.704], [8.442, 4.512, 18.644], [8.449, 0.658, 17.215], [3.172, 0.758, 21.294], [6.692, 0.58, 19.204], [8.421, 9.85, 20.815], [5.117, 9.824, 18.708], [6.67, 7.445, 22.828], [10.18, 1.944, 17.612], [4.757, 3.073, 16.882], [10.186, 3.312, 19.046], [6.811, 2.079, 16.917], [10.171, 6.006, 21.305], [3.167, 4.632, 22.779], [8.425, 3.341, 22.401], [3.622, 8.815, 15.134], [4.923, 8.593, 22.399], [6.812, 8.555, 18.858], [1.423, 7.122, 21.013], [4.92, 1.876, 21.008], [4.922, 7.124, 21.01], [3.169, 9.882, 22.762], [9.98, 8.607, 18.414], [8.382, 9.868, 18.732], [3.175, 1.444, 15.298], [1.178, 5.579, 17.01], [8.159, 9.244, 13.953], [10.148, 0.547, 19.202], [10.17, 7.444, 22.828], [3.172, 6.005, 21.305], [3.193, 0.201, 18.951], [1.494, 4.478, 18.643], [5.211, 0.492, 17.073], [5.139, 5.601, 17.056], [6.67, 6.008, 21.302], [3.045, 1.746, 17.279], [10.175, 2.191, 22.822], [3.199, 3.092, 18.867], [8.422, 8.596, 22.4], [6.832, 3.518, 15.235], [8.426, 4.6, 20.822], [1.426, 1.876, 21.003], [1.417, 9.847, 20.815], [8.383, 6.121, 17.284], [6.674, 9.888, 22.771], [9.815, 7.886, 15.449], [4.927, 9.848, 20.816], [10.176, 4.634, 22.779], [1.284, 9.668, 18.605], [3.171, 2.188, 22.828], [6.677, 3.346, 18.611], [7.146, 8.401, 16.154], [4.917, 4.598, 20.823], [4.921, 3.341, 22.403], [6.629, 5.802, 19.202], [6.672, 4.634, 22.773], [5.163, 4.497, 15.349], [6.491, 7.053, 17.542], [10.356, 6.949, 17.238], [1.904, 8.25, 17.347], [8.42, 7.125, 21.011], [10.173, 0.756, 21.295], [6.671, 2.194, 22.824], [1.422, 8.591, 22.4], [6.671, 0.759, 21.296], [3.174, 7.442, 22.831], [10.171, 9.886, 22.77], [8.423, 1.876, 21.008], [10.217, 5.848, 19.138], [3.189, 5.633, 19.19], [1.424, 3.34, 22.401], [1.422, 4.596, 20.82], [6.783, 1.128, 15.047], [5.707, 9.796, 15.206], [1.402, 2.965, 17.128], [1.247, 0.508, 17.183], [4.656, 8.296, 17.451], [4.407, 1.477, 13.018], [8.126, 9.432, 12.437], [8.66, 3.168, 17.042], [8.451, 2.407, 13.242], [7.408, 2.342, 14.317], [1.948, 10.028, 13.309], [9.137, 8.386, 11.828], [2.718, 8.857, 13.941], [3.301, 8.306, 16.597], [10.441, 8.749, 13.504], [9.081, 8.005, 10.406], [8.36, 8.452, 15.233]]}, "structure_after_r2SCAN": {"cell_angstrom": [10.5, 10.5, 28.0], "elements": "O O Si O O O O O O Si Si O Si Si Si O O O Si O O O Si O O O Si Si O O Si O O O Si O Si O O Si O O O O O Si O Si O Si Si O O Si Si Si O O O O O Si O O O O Si Si O O O O Hf Hf O Hf O O Hf O Hf O O Hf Hf O Hf O Hf O O O O O O Hf O O O O O Hf O Hf O O Hf Hf O O Hf O O O O O O O O O Hf O O O O Hf O O Hf Hf Hf O O Hf O Hf Hf O O O O O Hf O O Y O O O O Be O O Be O O Be Be Y Be Be", "tags": "10000100011111010100010000011110100100011101110110011100100100010010101011121212111122212122221111112211112121212221212212112212111122222222112211111111111111111", "positions_angstrom": [[3.914, 6.038, 12.119], [2.27, 1.735, 8.359], [4.449, 5.534, 6.161], [8.019, 7.15, 5.169], [8.524, 3.012, 6.393], [0.27, 4.681, 10.521], [5.318, 6.712, 5.421], [0.569, 9.319, 8.609], [6.514, 10.289, 7.659], [2.867, 0.774, 9.568], [1.552, 0.839, 12.442], [5.789, 8.586, 9.642], [9.108, 1.487, 12.137], [3.47, 2.318, 13.934], [6.81, 8.898, 8.477], [6.304, 4.884, 12.452], [5.598, 1.404, 5.796], [8.343, 9.026, 9.167], [6.651, 0.181, 6.061], [6.735, 7.722, 7.367], [9.37, 0.597, 7.813], [3.971, 3.822, 14.142], [8.494, 4.187, 7.506], [1.124, 5.967, 8.284], [9.398, 8.479, 6.86], [2.342, 7.92, 7.138], [1.857, 1.486, 6.771], [9.552, 3.678, 10.172], [4.258, 1.28, 10.228], [2.086, 7.647, 13.243], [6.59, 3.941, 11.178], [7.057, 4.287, 8.206], [5.438, 6.396, 14.323], [2.818, 5.676, 6.067], [5.484, 4.293, 8.551], [10.451, 0.658, 12.732], [4.62, 2.615, 6.294], [8.17, 0.663, 5.624], [8.886, 5.684, 7.09], [5.26, 8.689, 11.162], [2.09, 2.235, 13.047], [6.046, 7.556, 12.016], [1.88, 10.378, 6.539], [3.67, 8.464, 11.299], [9.789, 2.257, 10.857], [0.587, 6.105, 9.808], [4.791, 5.529, 7.757], [2.798, 7.178, 11.862], [5.641, 10.145, 11.737], [1.972, 9.331, 7.773], [1.638, 6.504, 6.818], [8.093, 4.222, 10.671], [8.137, 0.336, 11.644], [5.413, 6.217, 12.745], [9.27, 1.555, 6.489], [6.573, 7.714, 5.747], [9.734, 6.922, 9.676], [0.367, 1.914, 6.212], [4.869, 4.063, 5.562], [6.325, 2.357, 11.38], [4.868, 2.918, 7.895], [9.285, 6.987, 6.207], [3.149, 9.836, 8.765], [5.415, 4.415, 10.132], [9.59, 3.572, 8.534], [6.321, 9.27, 5.274], [5.199, 1.213, 11.556], [9.541, 9.507, 8.116], [1.859, 0.657, 10.843], [3.066, 2.214, 5.974], [1.716, 6.81, 10.738], [0.346, 6.641, 5.816], [5.035, 4.621, 18.698], [8.658, 4.781, 18.629], [8.681, 0.902, 17.19], [3.404, 1.044, 21.284], [6.919, 0.856, 19.178], [8.654, 10.135, 20.805], [5.341, 10.061, 18.721], [6.903, 7.73, 22.818], [10.416, 2.222, 17.596], [4.943, 3.295, 16.891], [10.416, 3.596, 19.02], [7.048, 2.289, 16.953], [10.404, 6.291, 21.295], [3.4, 4.917, 22.768], [8.657, 3.626, 22.391], [3.732, 8.923, 15.144], [5.155, 8.878, 22.389], [7.05, 8.824, 18.808], [1.655, 7.407, 21.002], [5.153, 2.162, 20.998], [5.154, 7.409, 21.0], [3.402, 10.168, 22.752], [10.192, 8.885, 18.428], [8.612, 10.141, 18.734], [3.43, 1.534, 15.326], [1.39, 5.838, 16.984], [8.34, 9.387, 13.899], [10.37, 0.836, 19.189], [10.402, 7.729, 22.818], [3.404, 6.29, 21.295], [3.411, 0.461, 18.949], [1.723, 4.753, 18.624], [5.407, 0.74, 17.113], [5.383, 5.822, 17.011], [6.903, 6.294, 21.292], [3.274, 1.976, 17.312], [10.408, 2.477, 22.811], [3.418, 3.35, 18.882], [8.654, 8.881, 22.39], [7.029, 3.73, 15.216], [8.659, 4.886, 20.812], [1.658, 2.161, 20.993], [1.65, 10.133, 20.804], [8.594, 6.382, 17.283], [6.906, 10.173, 22.761], [9.957, 8.143, 15.487], [5.16, 10.134, 20.806], [10.409, 4.919, 22.769], [1.494, 9.937, 18.615], [3.404, 2.474, 22.818], [6.892, 3.611, 18.59], [7.242, 8.618, 16.078], [5.15, 4.883, 20.812], [5.154, 3.626, 22.393], [6.842, 6.069, 19.19], [6.905, 4.92, 22.763], [5.332, 4.64, 15.337], [6.696, 7.293, 17.517], [10.582, 7.223, 17.257], [2.087, 8.476, 17.397], [8.653, 7.41, 21.001], [10.406, 1.042, 21.285], [6.904, 2.48, 22.814], [1.654, 8.877, 22.389], [6.904, 1.044, 21.286], [3.407, 7.727, 22.821], [10.404, 10.171, 22.76], [8.656, 2.161, 20.998], [10.449, 6.13, 19.122], [3.423, 5.913, 19.164], [1.657, 3.626, 22.391], [1.654, 4.882, 20.81], [6.928, 1.329, 15.073], [5.743, 10.048, 15.259], [1.649, 3.22, 17.117], [1.464, 0.758, 17.187], [4.837, 8.548, 17.459], [4.512, 1.455, 12.99], [8.26, 9.534, 12.393], [8.869, 3.422, 17.041], [8.546, 2.526, 13.203], [7.541, 2.522, 14.316], [2.044, 10.08, 13.325], [9.238, 8.472, 11.777], [2.816, 8.904, 13.962], [3.469, 8.484, 16.632], [10.538, 8.817, 13.487], [9.103, 8.021, 10.395], [8.495, 8.683, 15.223]]}, "run_times": ["melt and quench of 2 cells with the learned potential PET-MAD, 64 runs (161 atoms): 2,073 to 7,025 s each on 4 vCPUs (AMD EPYC, Intel Xeon).", "r²SCAN relaxation, 128 runs (161 atoms): 112 to 794 s each on 16 vCPUs (AMD EPYC, Intel Xeon).", "HSE06 single point, 4 runs (161 atoms): 350 to 705 s each on 16 vCPUs (AMD EPYC, Intel Xeon)."]}